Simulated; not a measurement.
{"formula": "CeIr2", "space_group": "Fd-3m", "property": "relaxed structure and formation energy", "method": {"name": "r²SCAN", "program": "dft", "known_error": "On alloys and other crystals with few anions or none in our tests, it missed measured formation enthalpies by 0.05 eV per atom and volumes by 1.5% on average."}, "notes": ["A learned potential took the relaxation's first steps, and DFT finished it. No distortion of lower symmetry was looked for, except any that an order of spins or orbitals brings, so the crystal may be unstable against one.", "The hull is built from a list of measured and predicted phases of these elements, in the same method. Most of those were relaxed by a learned potential and then loosely by DFT, which in a few left the potential's cell as it was.", "In our tests the cohesive energies of 22 transition metals missed by 0.4 eV per atom on average, and a compound carries its elements' errors in proportion.", "The states at the Fermi level are averaged over about 0.1 eV.", "The formation energy is relative to fcc Ce and fcc Ir.", "Our list of phases has no other structure of this formula, so none was compared.", "r²SCAN leaves the 4f electron of trivalent Ce at the Fermi level, which can make an insulator a metal. A partly filled 4f shell has several states in r²SCAN, and a calculation can end in one that is up to 0.1 eV per atom above the lowest.", "The moment on Ce is the spin alone, without the orbital moment, which opposes the spin and is usually larger."], "caution": "Some of these results are doubtful; see the notes after them.", "structure": {"origin_choice": 2, "cell": {"a": 7.584}, "sites": [["Ce", "8a", 0.125, 0.125, 0.125], ["Ir", "16d", 0.5, 0.5, 0.5]], "relaxed_in": "r²SCAN", "before_relaxation": {"source": "a calculated one from the Materials Project", "space_group": "Fd-3m", "origin_choice": 2, "cell": {"a": 7.595}, "sites": [["Ce", "8a", 0.125, 0.125, 0.125], ["Ir", "16d", 0.5, 0.5, 0.5]]}}, "values": {"formation_energy_eV_per_atom": -0.823, "energy_above_hull_meV_per_atom": 0, "cohesive_energy_eV_per_atom": 6.9, "band_gap_eV": 0.0, "states_at_fermi_level_per_eV_per_atom": 1.36, "unenhanced_sommerfeld_coefficient_mJ_per_K2_per_mol_of_atoms": 3.19, "density_g_per_cm3": 15.97, "volume_Å3_per_atom": 18.18, "magnetic_order": "ferromagnetic", "kind_of_order_is_decided_in_this_method": false, "net_moment_μB_per_formula_unit": 0.4, "dimensions_of_bonding": 3, "is_polar": false, "nearest_neighbours_Å": {"Ir–Ir": 2.68, "Ce–Ir": 3.14}, "neighbours": {"Ce": "12 Ir at 3.14 Å and 4 Ce at 3.28 Å", "Ir": "6 Ir at 2.68 Å and 6 Ce at 3.14 Å [icosahedron]"}, "lowest_mixture_of_other_formulas": [{"formula": "CeIr3", "space_group": "P6_3/mmc", "share_of_atoms": 0.667, "formation_energy_eV_per_atom": -0.659, "structure_is_from": "the Materials Project"}, {"formula": "CeIr", "space_group": "Cmcm", "share_of_atoms": 0.333, "formation_energy_eV_per_atom": -0.864, "structure_is_by_analogy": true}], "energy_above_that_mixture_meV_per_atom": -96}, "measured": ["The measured superconducting critical temperature is 0.25 K (quoted by Panda, arXiv:2302.10710, 2023).", "Measured: Sommerfeld coefficient 8 mJ/(K²·mol of atoms) (MgCu2 type)."], "notes_on_the_results": {"notes": ["The relaxed crystal is itself among the listed phases, one from the Materials Project, and the Materials Project or the COD lists a sample in its space group.", "The magnetic order is undecided, since the lowest states are too close to rank with confidence. DFT often gives a metal weak moments that the real one lacks, so this one's may not be real.", "Its bands and formation energy have no values with spin–orbit coupling, since the further runs for that didn't find the crystal's magnetic state again. Those runs have no gap, with the coupling or without it."]}, "run_times": {"relaxation_and_ground_state": ["r²SCAN single point, 10 runs: from 10 s (6 atoms, 432 k-points, light settings) to 1.8 min (6 atoms, 9×9×9 k-mesh, spin-polarised) on 4 vCPUs (AMD EPYC), summing to 7.5 min.", "r²SCAN single point, 2 runs (spin-polarised, light settings): 46 s (12 atoms, 216 k-points) and 1.7 min (24 atoms, 108 k-points) on 16 vCPUs (AMD EPYC).", "r²SCAN relaxation, 3 runs (6 atoms, 7×7×7 k-mesh, 4 steps): from 17 s to 56 s (spin-polarised) on 4 vCPUs (AMD EPYC), summing to 2.1 min.", "r²SCAN single point with band energies (6 atoms, 9×9×9 k-mesh, bands at 72 k-points, spin-polarised): 1.9 min on 4 vCPUs (AMD EPYC).", "r²SCAN single point with density of states (6 atoms, 6×6×6 k-mesh, 12×12×12 k-mesh for the density of states, spin-polarised): 31 s on 4 vCPUs (AMD EPYC).", "r²SCAN+SOC single point with density of states (6 atoms, 6×6×6 k-mesh, 12×12×12 k-mesh for the density of states): 2.0 min on 16 vCPUs (AMD EPYC).", "Together these used 2.0 vCPU-hours."]}}